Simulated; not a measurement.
{"title": "Selective deposition: Ru(tmm)(CO)₃ [tricarbonyl(trimethylenemethane)ruthenium] on a layer of the inhibitor hexyne [3-hexyne] on bare Ru(0001)", "layer": {"each_molecule_binds_by": "hexyne → C₆H₉* + ½ H₂", "molecules_in_the_full_cell": 5, "molecules_per_nm2": 3.2, "note": "The layer is taken as given here, whether or not it would form and last at a process's temperature."}, "notation": "A star marks what is bound to the surface, and an inhibitor's group is written as its formula in square brackets.", "series": [{"series": "Selective deposition: Ru(tmm)(CO)₃ [tricarbonyl(trimethylenemethane)ruthenium] on a layer of hexyne [3-hexyne] on each surface", "what_changes": "the surface"}, {"series": "Selective deposition: each precursor on a layer of hexyne [3-hexyne] on bare Ru(0001)", "what_changes": "the precursor"}, {"series": "Selective deposition: Ru(tmm)(CO)₃ [tricarbonyl(trimethylenemethane)ruthenium] on a layer of each inhibitor on bare Ru(0001)", "what_changes": "the inhibitor"}], "method": {"slab": "The slab was cut from the bulk crystal, with 4 atomic layers. The lowest 2 are held at the bulk's places. Its pattern was then repeated in a wider cell. Learned potentials proposed the layer's packing. For this record DFT relaxed all but the 50 held atoms of the slab's 175 (Ru₁₀₀C₃₀H₄₅), in a periodic cell of 13.49 by 13.49 Å at 120° (1.57 nm²) that is 27.5 Å high. Those atoms and that height are the full layer's.", "dft": "Plane-wave PAW DFT, with a cutoff of 540 eV (around which the plane waves fade out), a 2×2 mesh of k-points shifted from Γ by 0.5 and 0.5 of a step, Gaussian smearing of 0.2 eV and a dipole correction. Each gas is one molecule in a box, at the same cutoff. Structures were converged on r²SCAN+rVV10's own forces, to 0.05 eV/Å, or at worst 0.1, unless a doubt says otherwise, by our optimiser, in which a learned potential only chooses the next point. Each energy is then a single point with a search for lower electronic states, magnetic ones included. The values in optB88-vdW and rev-vdW-DF2 are such single points on r²SCAN+rVV10's structures, and not those methods' own minima or saddles.", "search": "The structures were proposed by the potential PET-MAD (PET-MAD-S 1.6, learned from r²SCAN without spin), with D3(BJ) added. For binding, the whole precursor was dropped on the layer from up to 30 starts, and the lowest were briefly annealed with the layer. A reaction's own start counts as bound too, unless the potential's way in to it has a hump that would hinder it. A lower start behind such a hump is noted, or listed as a reaction if it binds by over 1.8 eV. Each search's energies count from the lowest, in DFT, of a few forms of the layer alone, among them any lower one that it had itself made. These reactions were searched, unless a note says otherwise: up to three sorts with the face itself, at the roomiest places that the layer leaves, and the likeliest of a few sorts of attack on the inhibitor. For each, the precursor was lowered into the layer from up to 30 starts, held with its bonds half made, and annealed. The lowest structures were climbed to saddles, or scanned along those bonds. Where the top was low, the precursor was also drawn back out by stages, to look for a higher point on its way in. DFT then converged the best path's top and its products, but didn't follow the path between them. A saddle has a negative curvature in DFT along the reacting bonds, and may have soft unstable motions besides. Where none was reached, the top is a structure that springs held, without the springs' energy, which can lie above or below the true saddle. Where the way in has a top too, the values are for the one whose free energy at 500 K is estimated to be higher, and each rate takes whichever is higher by its own method and temperature. A second learned potential also annealed some of the best structures, and its structure is used where DFT found that clearly lower. A lower pose or path, or another reaction altogether, may exist.", "warnings": "The optimiser's points go through the program's interface for dynamics, which can warn of a trajectory's energy whenever the search jumps to an unrelated structure. A real change of electronic state at a given structure shows against its single point, and is then listed as a doubt.", "states": "All of these are r²SCAN+rVV10's, unless a key names another method. An atom's number is its place in the cell, and a bonded neighbour is any atom within about 1.3 times the sum of the covalent radii, which at a saddle can be a mere contact. Energies count from the surface before the step, with any arriving gas far away. Atoms' moments are Hirshfeld's. The dipole is the whole cell's, and is positive where its positive end is on top. The room above a site is the mean distance to the inhibitors' nearest heavy atom from points 1.5, 3 and 4.5 Å above it, each counted up to 6 Å. Positions are those of the precursor and the atoms that hold it, with the vacuum along +z.", "rates": "Rates are by transition-state theory, from each named method's energies on r²SCAN+rVV10's structures, with a value for each temperature. The spread is the range of the methods' logarithms. rev-vdW-DF2 and optB88-vdW are close kin, so their agreement shows little. Gases are ideal, with their translation, rigid rotation, symmetry number and spin. Estimated vibrations come from a rule of ours, which turns a gas's rigid motions into soft vibrations and is fitted to calculated ones, so their prefactors are only typical ones. On 919 calculated states, most of them outside that fit, it misses the free energy's thermal part by 12% on average (about 13-fold in a rate at 280 °C), and by far more with bulky ligands, so it's shifted to match a like calculated state where there is one. For a bulky precursor that is bonded or reacting on an insulator's layer, that shift instead comes from fits of ours to how tightly its structure is held, made on about 4,000 calculated states. With each face left out in turn, they miss those states' thermal part by 5% on average (about threefold in a rate at 250 °C). They're less sure in the most crowded states, and at a top that is no saddle. On a conductor's layer the same fits are used, and are less sure, since they were made on insulators. They're corrected there by half of their mean miss on the clean face, for that precursor or else for others. Every site is taken to cover 0.2 nm², to match the calculated one, to ignore its neighbours and to trap each molecule that strikes it while it's empty. Desorption follows from that by detailed balance. “At once” marks a constant over kT/h, about 10¹³ s⁻¹, where this theory fails and no spread is given. A reaction's rate is how fast an unreacted site is converted for good, if that were its only reaction. A product can fall back until its by-product leaves, or until a further step uses it up, which is assumed to take a second. Only the time that a site spends unreacted is counted, so a rate can exceed that step's. An H atom that splits off an arriving molecule on a metal is assumed not to return. The rate includes the wait for a molecule, so it can't exceed the collisions, and methods that all reach that limit may still differ on the barrier. Tunnelling, other conformers and a weakly bound molecule's free gliding are left out, so the spread isn't the whole error. These are single steps on an ideal face, and not rates of growth."}, "known_errors": ["This method's transition states missed our check against measurements: r²SCAN+rVV10 put 18 of 19, mostly of small molecules on silicon and metals, lower against the gas than experiments do, and was off by 0.38 eV on average (76% of their mean size, or 3.7 decades in a rate at 250 °C), and rev-vdW-DF2 by 0.30 eV (59%). A second check judged r²SCAN+rVV10's mean errors by pass marks that we fixed beforehand. Its measurements are mostly of small molecules, and its desorptions mostly of weakly bound ones, near 200 K. The 55 free-energy barriers to desorption from metals were 22% off, mostly too high, which passes, but is no better than guessing one value for all (rev-vdW-DF2 was 30% off, mostly too low, and misses). Without Au and Ag r²SCAN+rVV10's error is 32%, which would miss. The 31 on bare oxides and graphite were 18% off, which passes (rev-vdW-DF2 was 29% off, and misses). The 20 prefactors of desorption were 1.5 decades off, mostly too high, which only just passes, but is no better than guessing one value for all. The 16 free-energy barriers to a first reaction on metals were 26% off, mostly too low, which misses (rev-vdW-DF2 was 26% off, mostly too low, and misses). The 14 free-energy barriers to a layer's decomposition on metals were 51% off, mostly too high, which misses, and is no better than guessing one value for all (rev-vdW-DF2 was 50% off, and misses). The worst was four times too high, in a perfect layer that left its fragments no free site, and 3 more layers gave no value. The 10 chances that a precursor reacts at a collision were 4.2 decades off, too high in 8, which misses, and is no better than guessing one value for all (rev-vdW-DF2 was 4.0 decades off, too high in 8, and misses). About half of those references are our estimates from the dose that saturates a face, whereas the calculation is for its best site. The 12 chances that H₂ or CH₄ reacts at a collision with a metal were 1.6 decades off, too high in 12, which passes (rev-vdW-DF2 was 1.0 decades off, too high in 10, and passes). The 43 full layers' densities were 27% off, which misses. On metals the outcome was right for 42 of 43 molecules that react on heating, and 18 of 27 that leave whole, which misses. Another 5 of its slowest cases hadn't ended. No rate was checked for a precursor of Mo, Ru or Hf, on a native oxide, or for any precursor on a layer.", "The layer is one packing in a small periodic cell, on an ideal slab, and a missing molecule repeats in every cell. A real layer has a range of gaps, and boundaries and dirt, and can spread aside to make room. A co-reactant can also change it, as by hydrolysing a silane's remaining ligands. So these numbers don't say whether a real film grows. No barrier in a layer has been checked against a measurement.", "Forty cases on layers were searched again, from another seed and with twice the effort. In r²SCAN+rVV10, 76 bound states moved by 0.06 eV on average (5% of the binding), and three were lower by 0.2 to 0.9 eV. 126 reactions' tops moved by 0.15 eV (13% of their mean distance from the gas's level): 12 were lower by 0.2 to 1.3 eV, and 14 higher by 0.2 to 1.0. So the fastest rate at 250 °C moved over a hundredfold on 17 of 75 faces. Both searches share their potentials and their rules for sites, and can miss the same path.", "Outside the rates, energies are electronic ones, extrapolated to no smearing, with no zero-point, thermal or entropy terms and no spin–orbit coupling. They hold for this slab and coverage, and the slab's size wasn't varied for this case.", "These are calculated steps on ideal slabs, and no forecast of whether or where a film grows, even where the methods agree. A rule that we built on such steps called 22 of 50 published cases of selective deposition rightly (44%), where always saying “no selectivity” gets 25."], "on_the_full_layer": {"the_layer_alone": {"room_above_the_roomiest_site_Å": 2.4, "work_function_eV": 3.4, "dipole_e_Å": 1.52}, "binding": {"value": {"quantity": "adsorption energy of the whole precursor, which is negative where it binds", "eV": {"r²SCAN+rVV10": -0.45, "optB88-vdW": -0.52, "rev-vdW-DF2": -0.34}, "agreement": "The slab's 3 methods with dispersion agree on the sign, and span 0.18 eV, or 40% of r²SCAN+rVV10's value."}, "held_by": "no bond or hydrogen bond, going by distances", "shortest_distances_Å": {"its H to an inhibitor's H": 2.21}, "height_of_its_Ru_above_the_undisturbed_layer's_highest_heavy_atom_Å": 2.8, "bader_charge_of_the_bound_molecule_e": -0.02}, "reactions": [{"sort": "scission of its Ru–CO bond", "equation": "Ru(tmm)(CO)₃ → Ru(tmm)(CO)₂* + CO*", "outcome": "DFT converged a saddle, which in the learned potential leads from the whole precursor to the products. On the way in between the inhibitors, the potential found no hump that lay above both its own top of the reaction and a level 1.1 eV under the gas.", "values": [{"quantity": "energy of the saddle, from the layer and the gas apart", "eV": {"r²SCAN+rVV10": 1.54, "optB88-vdW": 1.39, "rev-vdW-DF2": 1.7}, "agreement": "The slab's 3 methods with dispersion agree on the sign, and span 0.31 eV, or 20% of r²SCAN+rVV10's value."}, {"quantity": "barrier, from the bound precursor to the saddle", "eV": {"r²SCAN+rVV10": 1.99, "optB88-vdW": 1.92, "rev-vdW-DF2": 2.04}, "agreement": "The slab's 3 methods with dispersion span 0.12 eV, or 6% of r²SCAN+rVV10's value."}, {"quantity": "that top less the same reaction's on the clean face, each from its own reactants apart, in its own cell and at its own best site, which needn't be the same one", "eV": {"r²SCAN+rVV10": 5.48, "optB88-vdW": 4.54, "rev-vdW-DF2": 5.03}, "agreement": "The slab's 3 methods with dispersion agree on the sign, and span 0.94 eV, or 17% of r²SCAN+rVV10's value."}, {"quantity": "reaction energy with all the products on the surface, from the layer and the gas apart", "eV": {"r²SCAN+rVV10": -0.48, "optB88-vdW": -0.33, "rev-vdW-DF2": -0.15}, "agreement": "The slab's 3 methods with dispersion agree on the sign, and span 0.33 eV, or 69% of r²SCAN+rVV10's value."}], "states": [{"state": "the reaction's top", "energy_eV": 1.54, "lengths_Å": {"Ru176–C189": 2.99, "C189–Ru76": 3.23}, "height_of_its_Ru_above_the_undisturbed_layer's_highest_heavy_atom_Å": 1.9, "bonded_neighbours_Å": {"Ru76": "C149 2.19, C148 2.22, 9 Ru at 2.64 to 2.80", "Ru176": "C191 1.88, C187 1.89, C178 2.07, C179 2.14, C180 2.25, C177 2.26, O190 2.37", "C189": "O190 1.15"}, "bader_charges_e": {"Ru76": 0.14, "Ru176": 0.86, "C189": 1.11}, "work_function_eV": 3.68, "dipole_e_Å": 1.28}, {"state": "the products on the surface", "energy_eV": -0.48, "lengths_Å": {"Ru176–C189": 3.66, "C189–Ru76": 2.03}, "height_of_its_Ru_above_the_undisturbed_layer's_highest_heavy_atom_Å": 1.0, "bonded_neighbours_Å": {"Ru76": "C189 2.03, C149 2.11, C148 2.23, 9 Ru at 2.62 to 2.81", "Ru176": "C191 1.87, C187 1.88, C178 2.07, C179 2.13, C180 2.27, C177 2.28", "C189": "O190 1.21, Ru76 2.03, Ru96 2.04"}, "bader_charges_e": {"Ru76": 0.29, "Ru176": 0.9, "C189": 0.61}, "work_function_eV": 3.88, "dipole_e_Å": 1.1}]}, {"sort": "scission of one of its C–H bonds", "equation": "Ru(tmm)(CO)₃ → C₇H₅O₃Ru* + H*, by C–H scission", "outcome": "DFT converged a saddle, which in the learned potential leads from the whole precursor to the products.", "doubts": ["Some of these results are doubtful; see the notes after them."], "values": [{"quantity": "energy of the saddle, from the layer and the gas apart", "eV": {"r²SCAN+rVV10": 1.45, "optB88-vdW": 1.6, "rev-vdW-DF2": 1.72}, "agreement": "The slab's 3 methods with dispersion agree on the sign, and span 0.27 eV, or 19% of r²SCAN+rVV10's value."}, {"quantity": "barrier, from the bound precursor to the saddle", "eV": {"r²SCAN+rVV10": 1.91, "optB88-vdW": 2.13, "rev-vdW-DF2": 2.06}, "agreement": "The slab's 3 methods with dispersion span 0.22 eV, or 12% of r²SCAN+rVV10's value."}, {"quantity": "that top less the same reaction's on the clean face, each from its own reactants apart, in its own cell and at its own best site, which needn't be the same one", "eV": {"r²SCAN+rVV10": 5.36, "optB88-vdW": 4.5, "rev-vdW-DF2": 4.99}, "agreement": "The slab's 3 methods with dispersion agree on the sign, and span 0.86 eV, or 16% of r²SCAN+rVV10's value."}, {"quantity": "reaction energy with all the products on the surface, from the layer and the gas apart", "eV": {"r²SCAN+rVV10": 0.57, "optB88-vdW": 0.72, "rev-vdW-DF2": 0.87}, "agreement": "The slab's 3 methods with dispersion agree on the sign, and span 0.30 eV, or 53% of r²SCAN+rVV10's value."}], "states": [{"state": "the reaction's top", "energy_eV": 1.45, "lengths_Å": {"C177–H181": 1.68, "H181–Ru96": 3.6, "C177–Ru96": 3.41}, "height_of_its_Ru_above_the_undisturbed_layer's_highest_heavy_atom_Å": 0.7, "bonded_neighbours_Å": {"Ru96": "9 Ru at 2.54 to 2.74", "C177": "H182 1.15, C178 1.45, Ru80 2.08, Ru100 2.15, Ru79 2.33", "H181": "Ru80 1.61"}, "bader_charges_e": {"Ru96": 0.0, "C177": -0.34, "H181": -0.03}, "moments_muB": {"cell": 0.68, "Ru96": 0.01, "C177": 0.0, "H181": 0.0}, "work_function_eV": 4.14, "dipole_e_Å": 0.88}, {"state": "the products on the surface", "energy_eV": 0.57, "lengths_Å": {"C177–H181": 6.72, "H181–Ru96": 7.83, "C177–Ru96": 3.41}, "height_of_its_Ru_above_the_undisturbed_layer's_highest_heavy_atom_Å": 0.7, "bonded_neighbours_Å": {"Ru96": "9 Ru at 2.56 to 2.74", "C177": "H182 1.16, C178 1.44, Ru80 2.06, Ru100 2.17, Ru79 2.29", "H181": "Ru90 1.86, Ru94 1.86, Ru89 1.88"}, "bader_charges_e": {"Ru96": 0.0, "C177": -0.42, "H181": -0.27}, "moments_muB": {"cell": 0.51, "Ru96": 0.01, "C177": 0.0, "H181": 0.0}, "work_function_eV": 4.13, "dipole_e_Å": 0.89}], "positions_Å": {"the reaction's top": "Ru79 10.79 12.42 12.26; Ru80 8.16 12.45 12.36; Ru96 6.71 10.13 12.30; Ru100 9.45 10.17 12.33; Ru176 8.73 11.80 17.25; C177 9.32 11.64 13.89; C178 8.95 10.97 15.13; C179 9.91 10.42 16.06; C180 7.60 10.87 15.59; H181 8.28 12.96 13.89; H182 10.29 12.21 14.11; H183 9.75 9.40 16.40; H184 10.96 10.64 15.88; H185 7.27 9.91 15.97; H186 6.84 11.41 15.02; C187 8.05 10.52 18.43; O188 7.61 9.73 19.14; C189 10.26 12.23 18.31; O190 11.21 12.32 18.95; C191 7.61 13.26 17.83; O192 6.97 14.10 18.28"}, "notes_on_the_results": {"doubts": ["The search moved inhibitors by up to 2.1 Å across the face, and the energies include that. No barrier to those moves was calculated, so the layer may block more than this shows."]}}], "not_searched": ["No attack on the inhibitor was searched, since none of the usual sorts suits it and this precursor."], "rates": {"celsius": [150, 250, 350], "gas_pressure_Pa": 10, "log10_collisions_with_a_site_per_second": [4.2, 4.2, 4.1], "the_whole_molecule": {"vibrations": "estimated", "entropy_of_adsorption_J_per_mol_K_at_250_C_and_1_bar": -184, "desorption": {"log10_rate_constant_per_second": {"r²SCAN+rVV10": ["at once", "at once", "at once"], "rev-vdW-DF2": ["at once", "at once", "at once"], "optB88-vdW": [12.7, "at once", "at once"]}}, "log10_share_of_sites_taken_if_it_did_not_react": {"r²SCAN+rVV10": [-9.3, -10.1, -10.7], "rev-vdW-DF2": [-10.6, -11.2, -11.6], "optB88-vdW": [-8.4, -9.4, -10.1], "spread": [2.2, 1.8, 1.5]}}, "reactions": [{"equation": "Ru(tmm)(CO)₃ → Ru(tmm)(CO)₂* + CO*", "vibrations": "estimated", "over_its_transition_state_from_the_bound_molecule": {"log10_prefactor_per_second_at_250_C": 12.6, "log10_rate_constant_per_second": {"r²SCAN+rVV10": [-9.8, -5.5, -2.6], "rev-vdW-DF2": [-10.3, -6.0, -3.0], "optB88-vdW": [-8.9, -4.8, -2.0], "spread": [1.4, 1.2, 1.0]}}, "log10_rate_per_site_per_second_if_it_were_the_only_reaction": {"r²SCAN+rVV10": [-19.1, -15.6, -13.3], "rev-vdW-DF2": [-20.9, -17.1, -14.6], "optB88-vdW": [-17.3, -14.2, -12.3], "spread": [3.6, 2.9, 2.3]}}, {"equation": "Ru(tmm)(CO)₃ → C₇H₅O₃Ru* + H*, by C–H scission", "note": "By r²SCAN+rVV10 at 150 °C its H could return within a second, so its rate holds only if that H is carried off.", "vibrations": "estimated", "over_its_transition_state_from_the_bound_molecule": {"log10_prefactor_per_second_at_250_C": 11.4, "arrhenius_activation_energy_eV_at_250_C": {"r²SCAN+rVV10": 1.69, "rev-vdW-DF2": 1.84, "optB88-vdW": 1.91}, "log10_rate_constant_per_second": {"r²SCAN+rVV10": [-8.7, -4.8, -2.2], "rev-vdW-DF2": [-10.5, -6.3, -3.5], "optB88-vdW": [-11.3, -7.0, -4.0], "spread": [2.6, 2.2, 1.8]}}, "log10_reverse_rate_constant_per_second": {"r²SCAN+rVV10": [2.5, 4.4, 5.8], "rev-vdW-DF2": [2.9, 4.8, 6.1], "optB88-vdW": [2.5, 4.5, 5.8], "spread": [0.4, 0.4, 0.3]}, "log10_chance_that_a_colliding_molecule_reacts_before_it_leaves": {"r²SCAN+rVV10": [-22.2, -19.1, -17.0], "rev-vdW-DF2": [-25.3, -21.7, -19.2], "optB88-vdW": [-24.0, -20.6, -18.3], "spread": [3.1, 2.6, 2.2]}, "log10_rate_per_site_per_second_if_it_were_the_only_reaction": {"r²SCAN+rVV10": [-17.9, -15.0, -12.9], "rev-vdW-DF2": [-21.1, -17.5, -15.0], "optB88-vdW": [-19.7, -16.4, -14.1], "spread": [3.2, 2.5, 2.1]}}]}}, "on_the_layer_with_one_molecule_missing": {"the_layer_alone": {"room_above_the_roomiest_site_Å": 2.9, "work_function_eV": 3.57, "dipole_e_Å": 1.39}, "binding": {"value": {"quantity": "adsorption energy of the whole precursor, which is negative where it binds", "eV": {"r²SCAN+rVV10": -0.55, "optB88-vdW": -0.61, "rev-vdW-DF2": -0.39}, "agreement": "The slab's 3 methods with dispersion agree on the sign, and span 0.22 eV, or 40% of r²SCAN+rVV10's value."}, "held_by": "no bond or hydrogen bond, going by distances", "shortest_distances_Å": {"its H to an inhibitor's H": 2.08}, "height_of_its_Ru_above_the_undisturbed_layer's_highest_heavy_atom_Å": 2.1, "bader_charge_of_the_bound_molecule_e": -0.02}, "reactions": [{"sort": "scission of its Ru–CO bond", "equation": "Ru(tmm)(CO)₃ → Ru(tmm)(CO)₂* + CO*"}, {"sort": "scission of one of its C–H bonds", "equation": "Ru(tmm)(CO)₃ → C₇H₅O₃Ru* + H*, by C–H scission", "outcome": "DFT converged a saddle, which in the learned potential leads from the whole precursor to the products. On the way in between the inhibitors, the potential found no hump that lay above both its own top of the reaction and a level 1.1 eV under the gas.", "values": [{"quantity": "energy of the saddle, from the layer and the gas apart", "eV": {"r²SCAN+rVV10": 0.65, "optB88-vdW": 0.87, "rev-vdW-DF2": 0.92}, "agreement": "The slab's 3 methods with dispersion agree on the sign, and span 0.27 eV, or 42% of r²SCAN+rVV10's value."}, {"quantity": "barrier, from the bound precursor to the saddle", "eV": {"r²SCAN+rVV10": 1.2, "optB88-vdW": 1.48, "rev-vdW-DF2": 1.31}, "agreement": "The slab's 3 methods with dispersion span 0.28 eV, or 23% of r²SCAN+rVV10's value."}, {"quantity": "that top less the same reaction's on the clean face, each from its own reactants apart, in its own cell and at its own best site, which needn't be the same one", "eV": {"r²SCAN+rVV10": 4.56, "optB88-vdW": 3.77, "rev-vdW-DF2": 4.19}, "agreement": "The slab's 3 methods with dispersion agree on the sign, and span 0.79 eV, or 17% of r²SCAN+rVV10's value."}, {"quantity": "reaction energy with all the products on the surface, from the layer and the gas apart", "eV": {"r²SCAN+rVV10": 0.05, "optB88-vdW": 0.34, "rev-vdW-DF2": 0.36}, "agreement": "The slab's 3 methods with dispersion agree on the sign, and span 0.31 eV, about a value near zero."}], "states": [{"state": "the reaction's top", "energy_eV": 0.65, "lengths_Å": {"C162–H166": 1.55, "H166–Ru82": 1.66, "C162–Ru82": 2.11}, "height_of_its_Ru_above_the_undisturbed_layer's_highest_heavy_atom_Å": 0.9, "bonded_neighbours_Å": {"Ru82": "H166 1.66, C162 2.11, 9 Ru at 2.64 to 2.77", "C162": "H167 1.16, C163 1.47, Ru82 2.11, Ru83 2.22, Ru87 2.36", "H166": "Ru82 1.66"}, "bader_charges_e": {"Ru82": 0.1, "C162": -0.34, "H166": -0.04}, "moments_muB": {"cell": 0.49, "Ru82": -0.01, "C162": 0.0, "H166": 0.0}, "work_function_eV": 4.29, "dipole_e_Å": 0.75}, {"state": "the products on the surface", "energy_eV": 0.05, "lengths_Å": {"C162–H166": 2.64, "H166–Ru82": 1.86, "C162–Ru82": 2.07}, "height_of_its_Ru_above_the_undisturbed_layer's_highest_heavy_atom_Å": 0.8, "bonded_neighbours_Å": {"Ru82": "H166 1.86, C162 2.07, 9 Ru at 2.62 to 2.79", "C162": "H167 1.19, C163 1.45, Ru82 2.07, Ru83 2.17, Ru87 2.28", "H166": "Ru81 1.83, Ru82 1.86, Ru86 1.92"}, "bader_charges_e": {"Ru82": 0.2, "C162": -0.4, "H166": -0.24}, "moments_muB": {"cell": 0.48, "Ru82": 0.01, "C162": -0.01, "H166": 0.0}, "work_function_eV": 4.27, "dipole_e_Å": 0.77}], "positions_Å": {"the reaction's top": "Ru82 8.10 3.14 12.40; Ru83 5.47 3.08 12.56; Ru87 6.73 5.46 12.32; Ru161 7.88 3.57 17.20; C162 6.95 3.84 14.02; C163 6.65 3.24 15.33; C164 5.91 3.92 16.36; C165 7.21 1.99 15.75; H166 8.48 3.60 13.95; H167 6.94 4.99 14.19; H168 5.15 3.35 16.90; H169 5.65 4.96 16.23; H170 6.59 1.30 16.30; H171 7.90 1.52 15.06; C172 7.91 5.31 17.98; O173 7.82 6.34 18.49; C174 9.71 3.24 17.65; O175 10.77 3.09 18.09; C176 7.19 2.63 18.66; O177 6.76 2.07 19.57"}}], "not_searched": ["No attack on the inhibitor was searched, since none of the usual sorts suits it and this precursor."], "rates": {"celsius": [150, 250, 350], "gas_pressure_Pa": 10, "log10_collisions_with_a_site_per_second": [4.2, 4.2, 4.1], "the_whole_molecule": {"vibrations": "estimated", "entropy_of_adsorption_J_per_mol_K_at_250_C_and_1_bar": -184, "desorption": {"log10_rate_constant_per_second": {"r²SCAN+rVV10": [12.4, "at once", "at once"], "rev-vdW-DF2": ["at once", "at once", "at once"], "optB88-vdW": [11.6, 12.8, "at once"]}}, "log10_share_of_sites_taken_if_it_did_not_react": {"r²SCAN+rVV10": [-8.1, -9.2, -9.9], "rev-vdW-DF2": [-10.0, -10.7, -11.2], "optB88-vdW": [-7.4, -8.6, -9.4], "spread": [2.6, 2.1, 1.8]}}, "reactions": [{"equation": "Ru(tmm)(CO)₃ → Ru(tmm)(CO)₂* + CO*"}, {"equation": "Ru(tmm)(CO)₃ → C₇H₅O₃Ru* + H*, by C–H scission", "note": "By r²SCAN+rVV10 at 150 °C its H could return within a second, so its rate holds only if that H is carried off.", "vibrations": "estimated", "over_its_transition_state_from_the_bound_molecule": {"log10_prefactor_per_second_at_250_C": 11.6, "arrhenius_activation_energy_eV_at_250_C": {"r²SCAN+rVV10": 0.98, "rev-vdW-DF2": 1.09, "optB88-vdW": 1.26}, "log10_rate_constant_per_second": {"r²SCAN+rVV10": [0.0, 2.2, 3.8], "rev-vdW-DF2": [-1.3, 1.2, 2.8], "optB88-vdW": [-3.4, -0.5, 1.5], "spread": [3.4, 2.7, 2.3]}}, "log10_reverse_rate_constant_per_second": {"r²SCAN+rVV10": [5.7, 7.1, 8.0], "rev-vdW-DF2": [6.2, 7.5, 8.3], "optB88-vdW": [6.5, 7.7, 8.5], "spread": [0.8, 0.6, 0.5]}, "log10_chance_that_a_colliding_molecule_reacts_before_it_leaves": {"r²SCAN+rVV10": [-12.3, -11.1, -10.3], "rev-vdW-DF2": [-15.5, -13.7, -12.4], "optB88-vdW": [-15.0, -13.3, -12.1], "spread": [3.2, 2.6, 2.1]}, "log10_rate_per_site_per_second_if_it_were_the_only_reaction": {"r²SCAN+rVV10": [-8.1, -7.0, -6.1], "rev-vdW-DF2": [-11.3, -9.5, -8.3], "optB88-vdW": [-10.7, -9.1, -7.9], "spread": [3.2, 2.5, 2.2]}}]}}, "run_times": ["annealing of the layer with the learned potential PET-MAD and D3(BJ), 2 runs (160 to 175 atoms): 296 to 1,172 s each on 16 vCPUs (AMD EPYC, Intel Xeon).", "search for the precursor's poses on the layer with the learned potential PET-MAD and D3(BJ), 2 runs (177 to 192 atoms): 747 to 757 s each on 16 vCPUs (AMD EPYC).", "search for the precursor's reaction in the layer with the learned potential PET-MAD and D3(BJ), 4 runs (177 to 192 atoms): 2,300 to 3,431 s each on 16 vCPUs (AMD EPYC, Intel Xeon).", "r²SCAN+rVV10 relaxation of a molecule in the DFT code, with the learned potential PET-MAD choosing the steps (17 atoms): 42 s on 8 vCPUs (AMD EPYC).", "r²SCAN+rVV10 single point of a molecule in the DFT code, with a search for lower electronic states (17 atoms): 45 s on 8 vCPUs (AMD EPYC).", "r²SCAN+rVV10 relaxation, with the learned potential PET-MAD choosing the steps, 13 runs (160 to 192 atoms): 80 to 1,071 s each on 16 vCPUs (AMD EPYC, Intel Xeon).", "anneals by molecular dynamics, and relaxations with a learned potential, and not DFT, 8 runs (177 to 192 atoms): 74 to 247 s each on one shared H100.", "r²SCAN+rVV10 single point, with a search for lower electronic states, 13 runs (160 to 192 atoms): 1,754 to 6,275 s each on 16 vCPUs (AMD EPYC, Intel Xeon).", "r²SCAN+rVV10 search for a saddle in the DFT code, with the learned potential PET-MAD choosing the steps, 6 runs (177 to 192 atoms): 458 to 2,481 s each on 16 vCPUs (AMD EPYC, Intel Xeon).", "rev-vdW-DF2 single point, with a search for lower electronic states, 9 runs (160 to 192 atoms): 855 to 3,267 s each on 16 vCPUs (AMD EPYC, Intel Xeon).", "optB88-vdW single point, with a search for lower electronic states, 9 runs (160 to 192 atoms): 822 to 3,188 s each on 16 vCPUs (AMD EPYC, Intel Xeon).", "rev-vdW-DF2 single point of a molecule in the DFT code, with a search for lower electronic states (17 atoms): 36 s on 8 vCPUs (AMD EPYC).", "optB88-vdW single point of a molecule in the DFT code, with a search for lower electronic states (17 atoms): 38 s on 8 vCPUs (AMD EPYC).", "rev-vdW-DF2 single point, with a search for lower electronic states, 4 runs (177 to 192 atoms): 317 to 892 s each on 32 vCPUs (AMD EPYC, Intel Xeon).", "optB88-vdW single point, with a search for lower electronic states, 4 runs (177 to 192 atoms): 405 to 930 s each on 32 vCPUs (AMD EPYC, Intel Xeon).", "r²SCAN+rVV10 held relaxation, with the learned potential PET-MAD choosing the steps (177 atoms): 1,307 s on 16 vCPUs (Intel Xeon)."]}